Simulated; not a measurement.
{"formula": "Li2In2GeSe6", "space_group": "Cc", "property": "the gap and the moments in a hybrid functional", "method": {"name": "a hybrid functional, starting from the crystal as relaxed in r²SCAN+rVV10", "program": "dft", "settings": {"hybrid": "r2SCAN0"}, "run_in": "r²SCAN0", "as_run": ["The DFT code calculated the crystal as relaxed in r²SCAN+rVV10, with no atom moved, in r²SCAN0, which has 25% exact exchange at every range, with the rest of exchange and correlation from r²SCAN."], "in_general": "Bands and any moments are made self-consistent in the hybrid from the ground state's magnetic order, with atoms held and without spin–orbit coupling. The less a crystal screens, the more exact exchange it needs. In our tests against 125 nonmagnetic solids' measured gaps, HSE06 was mostly nearer where PBE0 gave under 5 eV, which averaged 0.5 too wide. PBE0 was nearer above. Beyond 6.5 eV both fell short. The DFT code gives the levels and the moments, and our own scripts find the band edges among them."}, "notes": ["The DFT code calculated the crystal as relaxed in r²SCAN+rVV10, with no atom moved, in r²SCAN0, which has 25% exact exchange at every range, with the rest of exchange and correlation from r²SCAN."], "values": {"band_gap_by_r²SCAN0_in_eV": 3.05}, "structure": {"cell": {"a": 12.762, "b": 7.449, "c": 12.694, "beta": 110.04}, "sites": [["Li", "4a", 0, 0.1005, 0], ["Li", "4a", 0.211, 0.2947, 0.6676], ["In", "4a", 0.0234, 0.4068, 0.3142], ["In", "4a", 0.3458, 0.0702, 0.0102], ["Ge", "4a", 0.275, 0.2336, 0.2517], ["Se", "4a", 0.0182, 0.2549, 0.4971], ["Se", "4a", 0.1965, 0.2623, 0.0577], ["Se", "4a", 0.2031, 0.9775, 0.3061], ["Se", "4a", 0.2299, 0.4859, 0.3371], ["Se", "4a", 0.3972, 0.2301, 0.6235], ["Se", "4a", 0.4684, 0.2491, 0.3031]], "relaxed_in": "r²SCAN+rVV10", "starting_structure": "a measured one from the Crystallography Open Database"}, "notes_on_the_results": {"notes": ["Band gap (r²SCAN0): 3.05 eV, direct, at Γ. r²SCAN+rVV10's own gap is 1.63 eV, and direct."]}, "run_times": {"this_calculation": ["r²SCAN0 single point with band energies (22 atoms, 18 k-points, bands at 4 k-points): 54 s on 32 vCPUs (AMD EPYC)."]}}